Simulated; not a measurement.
{"formula": "Hg3ZnS4", "space_group": "P-43m", "property": "band gap under pressure", "method": {"name": "r²SCAN+rVV10, from cells of slightly less and more volume with the shape and atoms relaxed, at 0 K", "program": "dft", "known_error": "In our tests of r²SCAN on nine mostly stiff crystals without moments, the gap's dE/d ln V was on average 1.0 eV from the measured one and its dE/dP 7 meV per GPa, though a soft crystal's error per GPa can be many times that."}, "notes": ["The remaining notes are on the crystal's structure and ground state.", "The ground state's two gaps alone don't show whether spin–orbit coupling has inverted the bands."], "caution": "Some of these results are doubtful; see the notes after them.", "structure": {"cell": {"a": 5.757}, "sites": [["Hg", "3c", 0, 0.5, 0.5], ["Zn", "1a", 0, 0, 0], ["S", "4e", 0.2343, 0.2343, 0.2343]], "relaxed_in": "r²SCAN+rVV10", "starting_structure": "a calculated one from the Alexandria database"}, "values": {"gap_slope_with_pressure_meV_per_GPa": 30.9, "gap_slope_with_log_volume_eV": -2.06, "least_direct_gap_slope_with_log_volume_eV": -2.06, "hydrostatic_bulk_modulus_GPa": 66.5}, "ground_state": {"method": "r²SCAN+rVV10", "program": "dft", "energy_above_hull_meV_per_atom": 42, "band_gap_eV": 0.4, "band_gap_with_spin_orbit_eV": 0.36, "magnetic_order": "none"}, "notes_on_the_results": {"notes": ["With 1% less and more volume (steps of 0.01 in ln V), and the shape and atoms relaxed, the pressure changes by +0.68 and −0.65 GPa, which is a bulk modulus of 66.5 GPa.", "The r²SCAN+rVV10 gap changes by +21 meV when squeezed and by −21 meV when stretched, so dE/d ln V is −2.06 eV and dE/dP is 30.9 meV per GPa.", "The gap stays direct, so the least direct gap has nearly the same slope.", "Spin–orbit coupling may invert the bands, and these values, which leave it out, could then be far off.", "The remaining notes are on the crystal's structure and ground state.", "In r²SCAN+rVV10, a gap as narrow as this crystal's is often half the real one, or less."]}, "run_times": {"this_property": ["r²SCAN+rVV10 relaxation in a fixed cell, 3 runs (8 atoms, 256 k-points): from 10 s (1 step) to 11 s (2 steps) on 4 vCPUs (AMD EPYC), summing to 32 s.", "r²SCAN+rVV10 single point with band energies, 3 runs (8 atoms, bands at 26 k-points): from 9 s (128 k-points) to 9 s (108 k-points) on 4 vCPUs (AMD EPYC), summing to 27 s.", "Together these used 3.9 vCPU-minutes."]}}